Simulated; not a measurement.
{"formula": "CH5ClNO3PZn", "space_group": "P2_1/c", "property": "refractive index and optical absorption", "method": {"name": "r²SCAN+rVV10 by independent particles, moved to HSE06's gap, without excitons, local fields, phonons or spin–orbit coupling", "program": "dft", "known_error": "In our tests on 54 crystals with direct gaps over 1.2 eV, it missed the refractive index measured below the gap by 3% on average, while Abbe numbers were about a quarter too high, and absorption near the edge was often only half the measured."}, "notes": ["Local fields would lower the index and the absorption most for light polarised perpendicular to its layers. In our tests on four layered semiconductors, that index less the one within the layers was 0.2 to 0.6 too high, so a large birefringence may be half the real one, and a small one many times too small or of the wrong sign.", "The onsets share the error of HSE06's gap. In our tests on 19 crystals other than halides to which it gave over 6 eV, HSE06 missed the measured gap, mostly an edge of absorption, by 0.65 eV on average, and was usually too narrow.", "The remaining notes are on the crystal's structure and ground state.", "The gap in r²SCAN+rVV10 is typically 20 to 30% too narrow, by our tests."], "structure": {"cell": {"a": 4.686, "b": 15.547, "c": 8.074, "beta": 107.23}, "sites": [["N", "4e", 0.2089, 0.1039, 0.1727], ["H", "4e", 0.0816, 0.527, 0.2366], ["H", "4e", 0.0421, 0.1326, 0.0767], ["H", "4e", 0.2762, 0.0408, 0.4115], ["H", "4e", 0.2856, 0.0518, 0.1195], ["H", "4e", 0.3854, 0.1471, 0.2116], ["Zn", "4e", 0.4166, 0.6807, 0.8296], ["C", "4e", 0.0955, 0.0738, 0.3163], ["P", "4e", 0.0487, 0.6629, 0.0864], ["O", "4e", 0.2078, 0.6202, 0.9689], ["O", "4e", 0.2097, 0.2212, 0.5068], ["O", "4e", 0.2688, 0.7077, 0.241], ["Cl", "4e", 0.4469, 0.5869, 0.625]], "relaxed_in": "r²SCAN+rVV10", "starting_structure": "a measured one from the Crystallography Open Database"}, "values": {"refractive_index_at_long_wavelengths": 1.63, "electronic_permittivity": 2.66, "refractive_index_at_589_nm": 1.65, "refractive_index_at_589_nm_by_polarisation": {"nearly perpendicular to the bc plane": 1.64, "at 6° from c": 1.65, "along b": 1.65}, "birefringence_at_long_wavelengths": 0.016, "birefringence_at_589_nm": 0.017, "abbe_number": 62, "onset_of_direct_absorption_at_1_per_μm_eV": 6.92, "onset_above_band_gap_eV": 0.27, "onset_of_direct_absorption_at_10_per_μm_eV": 7.28, "direct_absorption_at_589_nm_per_μm": 0, "efficiency_of_an_ideal_solar_cell_0.5_μm_thick_by_direct_absorption_percent": 0.0}, "ground_state": {"method": "r²SCAN+rVV10", "program": "dft", "energy_above_hull_meV_per_atom": 61, "magnetic_order": "none"}, "notes_on_the_results": {"notes": ["Every transition is moved up by 1.23 eV, which makes the least direct gap 6.79 eV, as in HSE06. The band gap in HSE06 is 6.65 eV, and without phonons nothing is absorbed between the two.", "The transition across r²SCAN+rVV10's least direct gap, at Γ, is forbidden or nearly so: its Kane energy 2|p|²/m is under 0.01 eV. The first transition at that point whose mean Kane energy is 1 eV or more lies 0.18 eV higher.", "Some polarisation reaches 1 per μm at 6.84 eV, and at 7.04 eV all of them do, a spread of 0.20 eV. The first polarisation lies at 9° from c and the last at 37° from a, 78° apart.", "Up to 14 eV, the mean ε₂, smoothed, has a peak of 3.3 at 11.8 eV."]}, "run_times": {"this_property": ["HSE06 single point with band energies (52 atoms, 10 k-points, bands at 7 k-points): 43 s on 16 vCPUs (AMD EPYC).", "r²SCAN+rVV10 single point with independent-particle optics, 2 runs (52 atoms, 30 k-points): 38 s (1 k-point for the optics, 94 empty bands) and 10 min (140 empty bands) on 16 vCPUs (AMD EPYC).", "Together these used 3.1 vCPU-hours."]}}